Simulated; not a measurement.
{"formula": "CaCuF4", "space_group": "Pnc2", "property": "magnetic ground state among collinear orders", "method": {"name": "r²SCAN+U (U = 3 eV on Cu)", "program": "dft", "known_error": "It can choose the wrong order, or give one to a crystal that really has none, and on three antiferromagnets of divalent Cu in our tests, r²SCAN with a U made the strongest coupling 1.3 to 1.9 times the measured one. Its competing phases and elements may have used any of our builds. Put on one zero, their energies agreed within 0.13 meV per atom in nine of ten, but about one magnetic run in fifty ended in another state."}, "notes": ["The moments are spins alone, and a site's is that within a sphere whose radius is about 0.4 of its atom's shortest bond.", "A label such as F1 counts that element's sites, in the structure's order.", "In our tests on five chlorides and bromides, the gap in r²SCAN with a U was up to 1.5 eV too narrow. We have tested no fluoride, whose gap may be several eV too narrow."], "caution": "Some of these results are doubtful; see the notes after them.", "values": {"magnetic_order": "ferromagnetic", "kind_of_order_is_decided_in_this_method": false, "net_moment_μB_per_formula_unit": 1.0, "magnetisation_T": 0.16, "site_moments_μB": {"Cu": 0.81, "F1": 0.04, "F2": 0.03}, "list_of_orders": [{"order": "spins opposed in none of the Cu–Cu pairs at 3.80 Å, all at 5.19 Å and none at 5.40 Å", "energy_meV_per_magnetic_atom": -0.1}, {"order": "parallel spins", "energy_meV_per_magnetic_atom": 0}, {"order": "spins opposed in half of the Cu–Cu pairs at 3.80 Å, all at 5.19 Å and all at 5.40 Å", "energy_meV_per_magnetic_atom": 0.2}, {"order": "spins opposed in half of the Cu–Cu pairs at 3.80 Å, all at 5.19 Å and none at 5.40 Å", "energy_meV_per_magnetic_atom": 0.2}, {"order": "spins opposed in all of the Cu–Cu pairs at 3.80 Å, none at 5.19 Å and none at 5.40 Å", "energy_meV_per_magnetic_atom": 0.5}]}, "structure": {"cell": {"a": 5.19, "b": 5.398, "c": 5.344}, "sites": [["Ca", "2a", 0, 0, 0], ["Cu", "2b", 0.5, 0, 0.4113], ["F", "4c", 0.2027, 0.178, 0.3463], ["F", "4c", 0.3007, 0.7191, 0.1819]], "relaxed_in": "r²SCAN+U (U = 3 eV on Cu)", "starting_structure": "a calculated one from the Alexandria database"}, "ground_state": {"method": "r²SCAN+U", "program": "dft", "energy_above_hull_meV_per_atom": 73}, "notes_on_the_results": {"notes": ["By their coarse meshes of k-points, the list's energies can be several meV off.", "The lowest orders that were compared lie within 1 meV per magnetic atom of each other, so in this method the crystal would order only below about 10 K, if at all, unless other pairs of spins couple more strongly.", "The crystal's relaxation moved far from the starting structure.", "The crystal lies 73 meV per atom above another structure of this formula, a measured one (COD 1534090) in space group I4/mcm.", "The magnetic order is undecided, since the lowest states are too close to rank with confidence. One of them has opposed spins and no net moment, and the values are for another.", "No state is clearly lower than this one, of those found from 16 collinear starts. The list's distances and energies, per Cu, are from rougher runs with fewer k-points, on the structure relaxed from parallel spins. With the full k-points, and relaxed only where that promised a gain, the best other state lies 0.1 meV per Cu lower. That is so slight that parallel spins are shown by convention. The gap depends on the order: in r²SCAN+U and on the same k-points, another state, with opposed spins and no net moment, has a gap that is 0.05 eV wider. In the rougher runs, an opposed order at +0.5 meV per Cu has a gap in r²SCAN+U that is 0.37 eV wider than parallel spins'. The list leaves out further states, from +0.2 up.", "The electrons with a U may settle in several states, and this is the lowest that a search found in this cell."]}}